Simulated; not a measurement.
{"formula": "Ni2Si", "space_group": "P6_3/mmc", "property": "surface energy and work function", "of": {"face": "(0 0 0 1)", "terminations": ["NiSi, with Ni at 1.23 Å beneath it as cut", "Ni, with NiSi at 1.23 Å beneath it as cut"]}, "method": {"name": "r²SCAN on a slab", "program": "dft", "known_error": "In our r²SCAN tests, work functions were 0.2 eV too low on average and up to 0.7 (37 faces of 16 crystals), and five elements' mean surface energies within 21% of measurement; compounds' are untested."}, "notes": ["The slab has no spin, so any moment that Ni would take up at the face is left out.", "The surface stress is rough: in our test on one face of a metal, it went from 0.8 to 1.9 N/m with the mesh and the thickness.", "The cut breaks 38.6 Ni–Si (2.46 to 2.55 Å) and 30.8 Ni–Ni (2.46 to 2.55 Å) bonds per nm², for the two new faces together.", "The slab's two sides differ, so its energy and stress are their means, and any pair of numbers is in the order of the terminations.", "The slab is bare and stoichiometric. A learned potential (PET-OMat) chose its cut and starting positions, from which r²SCAN relaxed it, with its middle held. A reconstruction may have been missed, and no other thickness was tried.", "The remaining notes are on the crystal's structure and ground state.", "A real form can lie above another if it is made at high pressure or temperature. DFT can also misrank two forms, as r²SCAN puts rutile above anatase, and hcp Co above bcc."], "values": {"mean_surface_energy_J_per_m2": 1.93, "work_function_eV": [4.46, 4.42], "mean_tensile_surface_stress_averaged_over_directions_N_per_m": 1.5, "outer_atoms_move_out_from_slab_middle_A": [{"Ni": -0.08, "Si": -0.17}, {"Ni": -0.16}]}, "measured": ["Measured on Ni2Si (Pnma): work function 4.9 eV.", "Measured on Ni2Si (Pnma): work function 4.79 eV (polycrystal)."], "structure": {"cell": {"a": 3.87, "c": 4.926}, "sites": [["Ni", "2a", 0, 0, 0], ["Ni", "2c", "1/3", "2/3", 0.25], ["Si", "2d", "1/3", "2/3", 0.75]], "relaxed_in": "r²SCAN", "starting_structure": "a calculated one from the Materials Project", "slab": {"atoms": 18, "thickness_A": 14.8, "surface_cell": {"a": 3.87, "b": 3.87, "gamma": 120.0}}}, "ground_state": {"method": "r²SCAN", "program": "dft", "energy_above_hull_meV_per_atom": 50, "magnetic_order": "none"}, "notes_on_the_results": {"notes": ["Another cut of this face gives 2.01 J/m².", "The remaining notes are on the crystal's structure and ground state.", "The crystal lies 50 meV per atom above another structure of this formula, a measured one (COD 2310985) in space group Pnma."]}, "run_times": {"this_property": ["The learned potential PET-OMat, screening and relaxations of candidate slabs, 3 runs (at most 112 atoms): from 48 s (1 face) to 5.4 min (13 faces) on 16 vCPUs (AMD EPYC), summing to 7.2 min.", "r²SCAN relaxation in a fixed cell, 5 runs (cell with vacuum): from 47 s (18 atoms, 100 k-points, 5 steps) to 5.5 min (60 atoms, 40 k-points, 4 steps) on 16 vCPUs (AMD EPYC), summing to 16 min.", "r²SCAN single point, 6 runs: from 24 s (12 atoms, 1,764 k-points) to 2.6 min (60 atoms, 77 k-points, cell with vacuum) on 16 vCPUs (AMD EPYC), summing to 6.5 min.", "r²SCAN single point, 4 runs: from 17 s (6 atoms, 14×14×14 k-mesh) to 73 s (6 atoms, 3,366 k-points) on 4 vCPUs (AMD EPYC), summing to 3.5 min.", "Together these used 8.1 vCPU-hours.", "These runs were for 5 cuts of its faces together."]}}